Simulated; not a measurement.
{"fragment": "SiH(CH3)3", "formula": "SiC3H10", "covered_by": "hfac*, 3 in the cell, or 1.9 a nm²", "abbreviations": {"hfac": "hexafluoroacetylacetonate, C5HO2F6"}, "face": "Ir(111)", "about": "Part of a network of reactions for the thermal atomic layer deposition of Ir on itself. The slab was cut from the crystal at rev-vdW-DF2's lattice (a = 3.859 Å), and is 11.1 Å thick, with its lowest 67% of atoms held. In rev-vdW-DF2's tests of this slab with Cl, CO and an adatom, a finer k-mesh than the energies' moved an energy of adsorption by up to 0.02 eV (1.0%), a wider cell (where the site was the same) by 0.05 eV (2.3%), and more held layers by 0.06 eV (2.9%), where the percentages are of those energies' mean size.", "method": "Plane-wave PAW DFT in our DFT code. rev-vdW-DF2 made the structures and vibrations, from starts that learned potentials proposed, and r²SCAN+rVV10, optB88-vdW and RPBE are single points on those structures. optB88-vdW is close kin to rev-vdW-DF2, so their agreement shows little. RPBE has no dispersion, so it binds large fragments too weakly, to the slab and to each other. A star marks what is adsorbed. Energies are electronic, with no zero-point energy unless they say so. PET-MAD ran with D3 dispersion. The slab is Ir150, with its lowest 100 atoms held, in a cell of 1.61 nm² by 32.5 Å, with a dipole correction. Its k-mesh is 2×2 shifted for structures and 3×3 shifted for energies, which are extrapolated from a Gaussian smearing of 0.2 eV. Each energy had a search for lower electronic states. rev-vdW-DF2's also tested for a magnet, and the other methods have spin only where it found one. In a bond or a structure the slab's atoms are marked (s) and the layer's (l), and z is from the slab's highest atom under the layer alone. Atoms count as bonded within 1.22 times the sum of their covalent radii plus 0.1 Å, and hollows of different stacking aren't told apart. Wavenumbers are with the slab held still, so by the reduced mass the stretch of a bond to one of its atoms is too low, by up to about half where that atom is much the lighter. The layer is held still too, so the stretch of a heavy atom's bond to one of its light atoms can be several times too low. The layer's copies are spectators, and whatever the equation names is added to them. Every structure has that same count, which stay whole on the slab but are arranged anew, and its energy is taken against the layer alone, as its own search arranged it, which needn't be the lowest way. What is added can squeeze the spectators into the rest of a small cell, which can cost more than on a wide face at this coverage. Only a metal atom that is added, bare or in a complex, may bond to spectators, and not if one of its ligands is their like. Any other bond to one counts as another species, and so as another step. Whether such a layer would form, or last at a process's temperature, isn't tested here.", "the_layer_alone_in_rev-vdW-DF2": {"copies_by_their_bonds": {"C to 1 Ir (×2); O to 1 Ir (×2)": 3}}, "known_errors": ["Against 9 binding energies of H, O and small molecules on Ru, Rh and Ir, derived from measurements, the mean absolute error was 0.33 eV (29% of the mean size) in rev-vdW-DF2, 0.49 (43%) in r²SCAN+rVV10, 0.33 (29%) in optB88-vdW and 0.29 (25%) in RPBE. In rev-vdW-DF2, all of them were too strong. RPBE's error is mostly that of NH₃ and two alkanes, which it binds too weakly or not at all. In rev-vdW-DF2, 7 differences between them of over 0.2 eV (0.61 on average) were 25% off, and 100% had the right sign. So rev-vdW-DF2 missed our pass mark (0.2 eV and 25%, with differences under 50% off and 85% right in sign). Trends between faces are barely tested. No measured case had a halogen, a precursor or a large ligand, or was on Mo or a compound.", "That check is of clean faces. Among spectators only two values were checked, water's binding among O on Ru and CO's barrier to burning among O on Rh (with 0.44 of a layer, against the measured 0.5), and the mean absolute error was 0.18 eV (20% of the mean size) in rev-vdW-DF2, 0.33 (37%) in r²SCAN+rVV10, 0.18 (21%) in optB88-vdW and 0.27 (30%) in RPBE. These are too few for a pass.", "A lower arrangement may exist. A fragment that is no step's reactant has seldom had such a start.", "Of 161 random states and tops on covered faces, a search twice as long from another seed found one lower by over 0.1 eV for 29 (18%), by 1.12 eV at most, and only a higher one for 25. It found one for 1 of the 2 that had none.", "In 14 random cases with no spin in the narrower cells, VASP's r²SCAN+rVV10 gave the saddles' heights over their two ends within 0.008 eV of this program's on average (1.0% of their mean size), and 0.04 eV at worst."], "search": "The learned potential PET-MAD relaxed 56 starts, and then 48 changes to the lowest. The starts brought the free molecule down onto the layer or into a hole in it, or took its poses from the clean face, so a lower form may lie behind a barrier. Some were set aside, as it broke up (3 starts). Another learned potential relaxed the lowest again. DFT relaxed 4 of the proposed structures.", "reaction": "SiH(CH3)3(g) → SiH(CH3)3*", "its_energy_eV": {"covered": {"rev-vdW-DF2": -0.59, "r²SCAN+rVV10": -1.15, "optB88-vdW": -0.7, "RPBE": 1.79, "range": "2.94 eV, 278% of their mean size (0.56 eV without RPBE)", "signs": "differ, but only by RPBE's"}}, "in_rev-vdW-DF2": {"bonded": "H to 1 Ir", "bonds_to_the_slab_Å": {"H6–Ir(s)": [1.76]}, "own_bonds_Å": {"C1–Si5": 1.86, "Si5–H6": 1.67, "Si5–C7": 1.87, "Si5–C11": 1.85}, "bader_charge_e": 0.34, "bader_charges_e": {"C1": -0.77, "Si5": 2.68, "C7": -0.72, "C11": -0.76}, "work_function_eV": {"the_layer_alone": 6.14, "with_it": 5.59}, "wavenumbers_cm-1": "75 78 106 117 145 173 209 225 238 243 254 269 552 609 652 664 698 737 753 792 829 851 934 1234 1239 1248 1361 1369 1369 1379 1400 1412 1569 2881 2882 2931 2954 2959 3017 3019 3029 3067", "to_the_nearest_spectators_Å": ["H3–F(l) 2.50", "Si5–H(l) 2.83", "C11–O(l) 3.05"], "structure_Å": "C1 0.00 0.00 3.08; H2 -0.43 -0.33 4.04; H3 -0.63 -0.45 2.29; H4 1.01 -0.42 3.00; Si5 0.02 1.86 3.10; H6 0.87 2.42 1.78; C7 1.01 2.41 4.58; H8 0.42 2.05 5.44; H9 1.10 3.50 4.67; H10 2.01 1.96 4.66; C11 -1.62 2.73 3.11; H12 -2.14 2.47 4.05; H13 -2.30 2.45 2.28; H14 -1.49 3.83 3.08; Ir(s) 0.82 2.36 0.02; F(l) -3.04 0.06 2.70; H(l) 2.78 1.48 2.60; O(l) -3.57 4.70 1.82"}, "notes": ["So that value says nothing of the layer's effect, and isn't given."], "run_times": ["a search for a fragment's layers with the learned potential PET-MAD (234 atoms): 5,997 s on 16 vCPUs (AMD EPYC).", "anneals by molecular dynamics, and relaxations with a learned potential, and not DFT (192 atoms): 169 s on one shared H100.", "relaxations with a learned potential, and not DFT, 2 runs (192 to 206 atoms): 3 s each on one shared H100.", "rev-vdW-DF2 relaxation of a slab in our DFT code, 8 runs (192 to 206 atoms): 476 to 1,651 s each on 16 vCPUs (AMD EPYC, Intel Xeon).", "a run of our DFT code that needed more memory (192 atoms): 425 s on 16 vCPUs (AMD EPYC).", "a run of our DFT code that needed more memory (192 atoms): 1,212 s on 32 vCPUs (AMD EPYC).", "rev-vdW-DF2 single point on a slab in our DFT code, with a search for lower electronic states (192 atoms): 1,584 s on 60 vCPUs (Intel Xeon).", "a search for a fragment's poses with the learned potential PET-MAD (164 atoms): 947 s on 16 vCPUs (Intel Xeon).", "a search for a fragment's poses among spectators with the learned potential PET-MAD (206 atoms): 1,170 s on 16 vCPUs (AMD EPYC).", "r²SCAN+rVV10 single point on a slab in our DFT code, with a search for lower electronic states (192 atoms): 1,747 s on 16 vCPUs (AMD EPYC).", "optB88-vdW single point on a slab in our DFT code, with a search for lower electronic states (192 atoms): 471 s on 16 vCPUs (AMD EPYC).", "RPBE single point on a slab in our DFT code, with a search for lower electronic states (192 atoms): 273 s on 16 vCPUs (AMD EPYC).", "rev-vdW-DF2 single point on a slab in our DFT code, with a search for lower electronic states (192 atoms): 143 s on 16 vCPUs (AMD EPYC).", "rev-vdW-DF2 single point on a slab in our DFT code, with a search for lower electronic states (206 atoms): 1,374 s on 32 vCPUs (Intel Xeon).", "rev-vdW-DF2 force constants of an adsorbate by finite differences in our DFT code, 3 runs (206 atoms): 1,471 to 2,942 s each on 16 vCPUs (AMD EPYC, Intel Xeon).", "r²SCAN+rVV10 single point on a slab in our DFT code, with a search for lower electronic states (206 atoms): 487 s on 32 vCPUs (AMD EPYC).", "optB88-vdW single point on a slab in our DFT code, with a search for lower electronic states (206 atoms): 446 s on 32 vCPUs (Intel Xeon).", "RPBE single point on a slab in our DFT code, with a search for lower electronic states (206 atoms): 201 s on 32 vCPUs (Intel Xeon)."]}